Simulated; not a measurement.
{"formula": "RbZn4As2P", "space_group": "P4/mmm", "property": "relaxed structure and formation energy", "method": {"name": "r²SCAN", "program": "dft", "known_error": "On compounds other than oxides and halides in our tests, it missed measured formation enthalpies by 0.06 eV per atom and volumes by 1.6% on average. Its competing phases and elements may have used any of our builds. Put on one zero, their energies agreed within 0.13 meV per atom in nine of ten, but about one magnetic run in fifty ended in another state."}, "notes": ["A learned potential took the relaxation's first steps, and DFT finished it. No distortion of lower symmetry was looked for, except any that an order of spins or orbitals brings, so the crystal may be unstable against one.", "The hull is built from a list of measured and predicted phases of these elements, in the same method. Most of those were relaxed by a learned potential and then loosely by DFT, which in a few left the potential's cell as it was.", "Our list of phases has no other structure of this formula, so none was compared."], "caution": "Some of these results are doubtful; see the notes after them.", "values": {"formation_energy_eV_per_atom": -0.402, "energy_above_hull_meV_per_atom": 0, "cohesive_energy_eV_per_atom": 2.37, "band_gap_eV": 0.16, "gap_is_direct": true, "least_direct_gap_eV": 0.16, "density_g_per_cm3": 5.05, "volume_Å3_per_atom": 21.69, "magnetic_order": "none", "dimensions_of_bonding": 3, "is_polar": false, "nearest_neighbours_Å": {"Zn–As": 2.48, "Zn–P": 2.58, "Rb–As": 3.64}, "neighbours": {"Rb": "8 As at 3.64 Å [RbAs₈ cube]", "Zn": "2 As at 2.48 Å, 2 P at 2.58 Å and 5 Zn (4 at 2.90 and 1 at 3.12 Å) [ZnAs₂P₂ tetrahedron, angles 106 to 112°]", "As": "4 Zn at 2.48 Å and 4 Rb at 3.64 Å", "P": "8 Zn at 2.58 Å"}, "lowest_mixture_of_other_formulas": [{"formula": "RbZn4As3", "space_group": "P4/mmm", "share_of_atoms": 0.5, "formation_energy_eV_per_atom": -0.394, "structure_is_from": "the Materials Project"}, {"formula": "RbZn4AsP2", "space_group": "P4mm", "share_of_atoms": 0.5, "formation_energy_eV_per_atom": -0.404, "structure_is_from": "our own calculations"}], "energy_above_that_mixture_meV_per_atom": -3}, "structure": {"cell": {"a": 4.107, "c": 10.291}, "sites": [["Rb", "1a", 0, 0, 0], ["Zn", "4i", 0, 0.5, 0.3485], ["As", "2h", 0.5, 0.5, 0.2138], ["P", "1b", 0, 0, 0.5]], "relaxed_in": "r²SCAN", "before_relaxation": {"source": "a calculated one, made by putting other elements into a structure from the Materials Project or the Crystallography Open Database and relaxing it with the learned potential PET-OMat", "space_group": "P4/mmm", "cell": {"a": 4.182, "c": 10.367}, "sites": [["Rb", "1a", 0, 0, 0], ["Zn", "4i", 0, 0.5, 0.3525], ["As", "2h", 0.5, 0.5, 0.217], ["P", "1b", 0, 0, 0.5]]}}, "notes_on_the_results": {"notes": ["With a gap as narrow as this crystal's, r²SCAN can put the wrong valley lowest, as it does in Ge.", "Through its 2 As and 2 P, Zn shares edges with 5 Zn, and corners with 10 Zn (Zn–As/P–Zn 106 to 180°). That count leaves out Rb.", "The formation energy is relative to bcc Rb, hcp Zn, black As (not its usual form) and black P (measured enthalpies usually start from red P or else from white P, which lies higher).", "The relaxed crystal is itself among the listed phases, one from OQMD.", "No moments survive from a start with parallel spins.", "The band gap is direct, at Γ.", "In r²SCAN, a gap as narrow as this crystal's is often half the real one, or less."]}, "run_times": {"relaxation_and_ground_state": ["The learned potential PET-MAD, first guess at the structure, which DFT may not use (8 atoms): 14 s on 4 vCPUs (AMD EPYC).", "r²SCAN single point, 4 runs (8 atoms): from 3 s (72 k-points, spin-polarised, light settings) to 16 s (64 k-points, spin-polarised) on 4 vCPUs, summing to 26 s.", "r²SCAN relaxation (8 atoms, 256 k-points, 5 steps): 9 s on 4 vCPUs (AMD EPYC).", "r²SCAN single point with band energies, 3 runs (8 atoms, 128 k-points): from 6 s (bands at 3 k-points) to 24 s (bands at 91 k-points) on 4 vCPUs (Intel Xeon), summing to 40 s.", "Together these used 5.9 vCPU-minutes."]}}